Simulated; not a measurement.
{"material": "amorphous SiO₂/largely crystalline HfO₂ with an oxide layer of 50% Ga and 50% Sr", "family": "dipole layers between amorphous silica and largely crystalline hafnia", "design": {"dopant": "Sr", "codopant": "Ga", "share": 50}, "added_cations_1e14_per_cm2": {"Ga": 3.63, "Sr": 3.63}, "method": "Learned potentials made this structure. NEP89 quenched the two films, and PET-MAD relaxed them, and then, with every mass set to 25 u, melted the middle of the stack at 5000 K, held it at 3200 K for 4.5 ps, cooled it to 1400 K in 9 ps and then to 100 K, and relaxed it. r²SCAN at 500 eV (PAW, Γ point, dipole correction) then relaxed it for up to 12 steps, towards 0.12 eV/Å. Atoms tagged 0 stayed where the potentials put them, and those tagged 2 moved as one body. The undoped stacks' and crystalline oxides' values were calculated beforehand in the DFT code, with the same PAW files. A threshold shift is the vacuum step of a blank, which is the same stack with a layer of HfO₂, less this stack's.", "check_against_measurements": "This method missed its check: for six elements, differences between mean shifts were 0.32 V off, where 0.25 was allowed and predicting no change gives 0.44. That supports a large change's direction, and not its size. The other quantities are unchecked. No measured shift was compared for Ga. Measured with Sr alone, in other stacks: the most negative of five caps of unknown dose (Kirsch et al., Applied Physics Letters, 2008), whose shifts were 0.25 to 0.6 V in size (Sivasubramani et al., VLSI Symposium 2007).", "limits": "There is no silicon channel, gate metal or fixed charge, and the layer was put at the interface by hand. The potentials have no explicit long-range electrostatics. PET-MAD's energies favour large dipoles more than r²SCAN's do, so it probably exaggerates differences between layers. The slab's free faces can set its gap. The melt's height is fixed by an assumed volume for each oxide, which the added thickness mostly repeats.", "note": "This is one small glass. Its step scatters from glass to glass by 0.6 to 1.2 V, depending on the layer, so only the mean of many is a prediction. A state's shares are as the DFT code divides it among the atoms, and another division would give other shares.", "zero_of_the_shifts": "The blank only adds HfO₂ to HfO₂, which should shift nothing, yet its vacuum step lies 0.26 ± 0.05 V from that of the stack with no layer, for an unknown cause. So the zero of these shifts is unsure by about that much, and those from the blank were mostly more negative than the measured ones.", "threshold_shift_of_all_cells_V": {"mean": -0.615, "standard_error": 0.08, "cells": 128, "mean_from_the_stack_with_no_layer": -0.35}, "r2SCAN": {"vacuum_step_hafnia_less_silica_eV": -2.172, "slab_gap_eV": 3.223, "highest_filled_state_shares": {"O": 0.94, "Si": 0.03, "Hf": 0.0, "Sr": 0.02, "Ga": 0.01}, "lowest_empty_state_shares": {"O": 0.45, "Si": 0.0, "Hf": 0.48, "Sr": 0.02, "Ga": 0.05}, "threshold_shift_V": 1.424, "largest_force_left_eV_per_angstrom": 0.07, "dopants": {"Ga": {"effective_coordination_number": 3.8, "oxygen_bond_angstrom": 1.854, "share_of_its_oxygens_on_Si": 0.43, "share_of_its_oxygens_on_Hf": 0.5}, "Sr": {"effective_coordination_number": 4.89, "oxygen_bond_angstrom": 2.557, "share_of_its_oxygens_on_Si": 0.68, "share_of_its_oxygens_on_Hf": 0.37}}, "Si_O_Si_bridges": 42, "oxygens_on_one_Si": 12, "O_O_bonds": 0}, "structure_from_the_learned_potentials": {"cell_angstrom": [10.5, 10.5, 29.0], "elements": "O Si Si O Si Si O O O O O O O O Si Si O Si O O Si O Si O O O O O O O O O Si Si Si Si O Si O O O O O O O O O Si Si Si O O Si O Si Si Si O O Si O Si O O O O O O O O Si O O O O Hf O Hf Hf O O Hf O O Hf O O O O O O O O O Hf O O O O Hf Hf O Hf Hf Hf O O Hf O Hf O O Hf Hf Hf O Hf O Hf Hf O Hf O O O O O O O O O O O O Hf O O Hf O O Hf Hf O O O Sr O Ga O O Sr Ga Sr O O O Ga O O Sr O Ga", "tags": "001111010100100111101010100001111000001110011111100001000101111000001001212112212111211222221112121212211222212222211212111111122121111222211212111111111111111111", "positions_angstrom": [[3.792, 8.636, 7.774], [7.759, 6.128, 6.041], [9.839, 1.056, 9.504], [6.196, 0.559, 10.299], [0.04, 8.687, 9.083], [2.195, 3.374, 11.398], [2.529, 9.743, 5.845], [4.03, 5.295, 9.946], [0.84, 8.974, 7.648], [9.6, 7.333, 9.142], [9.82, 1.981, 8.176], [0.315, 0.647, 6.156], [1.01, 8.487, 10.323], [5.934, 2.507, 5.75], [5.158, 8.145, 8.515], [8.706, 2.257, 12.973], [3.092, 7.238, 14.803], [3.16, 1.266, 9.228], [3.233, 4.406, 12.15], [5.305, 6.587, 8.133], [0.951, 0.904, 12.058], [7.894, 6.068, 7.652], [5.009, 10.076, 10.799], [7.062, 10.428, 5.704], [8.691, 4.791, 9.809], [6.581, 5.103, 5.592], [7.075, 1.338, 7.902], [5.059, 8.904, 5.467], [7.426, 7.683, 5.632], [5.169, 8.61, 10.073], [5.221, 1.401, 14.325], [5.468, 5.932, 12.156], [1.516, 7.627, 14.858], [0.003, 4.905, 6.179], [1.467, 10.311, 6.929], [2.9, 5.617, 5.974], [6.392, 8.9, 7.772], [5.436, 4.038, 6.058], [3.201, 7.16, 11.81], [5.271, 10.032, 12.406], [6.545, 3.099, 9.772], [0.161, 3.307, 6.026], [8.515, 2.015, 5.853], [0.646, 2.527, 16.137], [0.79, 4.099, 11.252], [0.677, 0.992, 10.443], [2.803, 2.658, 10.004], [8.034, 3.374, 10.362], [6.089, 1.655, 9.118], [7.073, 1.446, 6.284], [10.377, 5.223, 7.778], [4.625, 1.343, 8.482], [3.629, 8.592, 6.138], [0.798, 6.602, 15.957], [6.535, 8.962, 6.133], [9.963, 1.967, 6.556], [4.356, 5.309, 8.397], [10.012, 1.314, 12.723], [9.2, 5.596, 5.458], [4.032, 5.743, 11.531], [3.518, 0.129, 10.384], [6.211, 0.274, 13.661], [9.534, 9.99, 9.206], [1.372, 5.433, 5.506], [4.016, 4.548, 5.387], [2.956, 5.472, 7.599], [5.168, 4.098, 7.673], [2.117, 0.875, 8.003], [8.714, 1.888, 10.298], [3.246, 7.139, 5.566], [9.157, 5.873, 8.631], [8.198, 3.514, 11.981], [4.24, 7.381, 23.613], [2.421, 3.907, 18.047], [0.743, 10.195, 23.568], [5.978, 10.486, 19.513], [4.254, 9.075, 19.999], [0.742, 3.575, 22.079], [4.243, 8.827, 22.091], [9.446, 1.32, 17.939], [5.994, 4.99, 21.597], [2.383, 5.328, 19.432], [7.81, 6.343, 19.344], [6.555, 9.512, 14.534], [4.242, 3.574, 22.081], [0.699, 1.099, 19.724], [7.75, 1.026, 19.769], [5.994, 10.24, 21.607], [0.741, 4.941, 23.554], [7.74, 10.195, 23.568], [7.744, 4.942, 23.554], [2.492, 4.989, 21.598], [7.738, 3.825, 19.958], [9.505, 8.77, 17.897], [2.408, 10.45, 19.517], [7.74, 2.137, 23.609], [5.681, 4.678, 15.159], [7.74, 7.382, 23.612], [1.275, 9.016, 15.708], [5.991, 6.237, 23.184], [7.637, 7.875, 18.007], [4.24, 2.135, 23.612], [0.742, 8.829, 22.094], [0.729, 2.506, 18.233], [7.699, 2.472, 18.333], [2.493, 2.46, 21.796], [9.492, 7.714, 21.802], [7.742, 8.828, 22.092], [9.491, 10.241, 21.612], [5.929, 5.263, 19.522], [5.991, 7.714, 21.801], [2.491, 10.241, 21.609], [9.491, 6.236, 23.184], [9.49, 0.994, 23.193], [2.492, 6.237, 23.184], [0.751, 9.081, 19.892], [9.467, 5.111, 19.475], [0.742, 2.137, 23.608], [9.507, 10.311, 19.449], [5.991, 0.99, 23.19], [7.566, 2.593, 16.197], [0.938, 7.915, 17.565], [2.606, 9.116, 17.975], [5.929, 1.475, 18.062], [0.68, 3.883, 19.925], [7.955, 6.581, 16.492], [5.946, 9.088, 17.981], [9.491, 2.462, 21.798], [4.246, 10.193, 23.565], [6.206, 4.066, 17.91], [4.243, 4.941, 23.554], [4.202, 6.397, 19.833], [0.507, 6.342, 19.03], [4.163, 1.049, 19.748], [4.224, 7.862, 18.4], [9.493, 4.989, 21.596], [5.99, 2.462, 21.797], [7.74, 3.576, 22.079], [2.492, 7.715, 21.801], [4.32, 3.86, 19.87], [4.134, 2.509, 18.276], [2.492, 0.992, 23.191], [7.752, 9.039, 19.892], [0.742, 7.381, 23.613], [4.116, 2.734, 16.271], [9.946, 5.331, 12.597], [2.434, 1.33, 17.896], [9.382, 2.881, 15.891], [1.578, 10.034, 12.644], [9.198, 3.318, 14.134], [2.938, 4.958, 15.769], [1.742, 8.275, 11.949], [2.454, 0.858, 15.27], [7.485, 1.231, 13.184], [9.425, 3.878, 17.839], [2.703, 6.607, 17.819], [5.766, 2.801, 15.398], [5.696, 6.56, 17.773], [2.027, 2.08, 12.464], [5.243, 7.646, 13.691], [0.812, 7.425, 13.372], [6.616, 5.376, 16.518]]}, "structure_after_r2SCAN": {"cell_angstrom": [10.5, 10.5, 29.0], "elements": "O Si Si O Si Si O O O O O O O O Si Si O Si O O Si O Si O O O O O O O O O Si Si Si Si O Si O O O O O O O O O Si Si Si O O Si O Si Si Si O O Si O Si O O O O O O O O Si O O O O Hf O Hf Hf O O Hf O O Hf O O O O O O O O O Hf O O O O Hf Hf O Hf Hf Hf O O Hf O Hf O O Hf Hf Hf O Hf O Hf Hf O Hf O O O O O O O O O O O O Hf O O Hf O O Hf Hf O O O Sr O Ga O O Sr Ga Sr O O O Ga O O Sr O Ga", "tags": "001111010100100111101010100001111000001110011111100001000101111000001001212112212111211222221112121212211222212222211212111111122121111222211212111111111111111111", "positions_angstrom": [[3.792, 8.636, 7.774], [7.759, 6.128, 6.041], [9.785, 1.026, 9.477], [6.17, 0.513, 10.29], [0.024, 8.686, 9.06], [2.082, 3.295, 11.394], [2.529, 9.743, 5.845], [4.023, 5.25, 9.948], [0.84, 8.974, 7.648], [9.603, 7.324, 9.157], [9.82, 1.981, 8.176], [0.315, 0.647, 6.156], [1.023, 8.534, 10.278], [5.934, 2.507, 5.75], [5.158, 8.145, 8.515], [8.546, 2.159, 12.94], [2.861, 6.994, 14.83], [3.157, 1.247, 9.223], [3.108, 4.346, 12.132], [5.305, 6.587, 8.133], [0.829, 0.844, 12.052], [7.894, 6.068, 7.652], [4.985, 10.015, 10.762], [7.062, 10.428, 5.704], [8.667, 4.772, 9.804], [6.581, 5.103, 5.592], [7.075, 1.338, 7.902], [5.059, 8.904, 5.467], [7.426, 7.683, 5.632], [5.154, 8.549, 10.07], [5.018, 1.001, 14.248], [5.352, 5.83, 12.228], [1.268, 7.304, 14.764], [0.003, 4.905, 6.179], [1.467, 10.311, 6.929], [2.9, 5.617, 5.974], [6.392, 8.9, 7.772], [5.436, 4.038, 6.058], [3.126, 7.095, 11.799], [5.238, 9.841, 12.344], [6.502, 3.08, 9.767], [0.161, 3.307, 6.026], [8.515, 2.015, 5.853], [0.185, 1.959, 16.08], [0.659, 3.986, 11.275], [0.598, 0.936, 10.443], [2.74, 2.608, 10.017], [7.996, 3.35, 10.331], [6.083, 1.626, 9.12], [7.073, 1.446, 6.284], [10.377, 5.223, 7.778], [4.625, 1.343, 8.482], [3.629, 8.592, 6.138], [0.499, 6.158, 15.707], [6.535, 8.962, 6.133], [9.963, 1.967, 6.556], [4.356, 5.309, 8.397], [9.892, 1.253, 12.726], [9.2, 5.596, 5.458], [3.948, 5.661, 11.533], [3.502, 0.094, 10.366], [6.157, 0.043, 13.594], [9.482, 9.965, 9.161], [1.372, 5.433, 5.506], [4.016, 4.548, 5.387], [2.956, 5.472, 7.599], [5.168, 4.098, 7.673], [2.117, 0.875, 8.003], [8.655, 1.854, 10.266], [3.246, 7.139, 5.566], [9.157, 5.873, 8.631], [8.102, 3.442, 11.956], [3.789, 6.805, 23.497], [1.984, 3.356, 17.929], [0.292, 9.619, 23.452], [5.523, 9.933, 19.393], [3.816, 8.511, 19.886], [0.291, 3.0, 21.962], [3.792, 8.251, 21.975], [9.008, 0.778, 17.899], [5.543, 4.414, 21.481], [1.927, 4.765, 19.306], [7.363, 5.792, 19.262], [6.602, 9.283, 14.42], [3.79, 2.999, 21.964], [0.273, 0.534, 19.637], [7.288, 0.454, 19.667], [5.543, 9.664, 21.491], [0.29, 4.365, 23.437], [7.289, 9.619, 23.452], [7.293, 4.366, 23.437], [2.041, 4.413, 21.481], [7.308, 3.253, 19.844], [9.076, 8.229, 17.804], [1.97, 9.886, 19.414], [7.288, 1.561, 23.493], [5.27, 4.202, 15.097], [7.288, 6.806, 23.496], [0.864, 8.608, 15.67], [5.54, 5.661, 23.067], [7.217, 7.348, 17.93], [3.789, 1.559, 23.495], [0.291, 8.253, 21.978], [0.298, 1.939, 18.137], [7.258, 1.907, 18.224], [2.042, 1.884, 21.68], [9.041, 7.138, 21.686], [7.291, 8.252, 21.976], [9.04, 9.665, 21.496], [5.484, 4.708, 19.414], [5.54, 7.138, 21.684], [2.04, 9.666, 21.493], [9.04, 5.66, 23.067], [9.039, 0.418, 23.076], [2.04, 5.661, 23.067], [0.307, 8.516, 19.797], [9.017, 4.569, 19.371], [0.291, 1.561, 23.492], [9.069, 9.761, 19.348], [5.54, 0.414, 23.074], [7.19, 2.119, 16.105], [0.51, 7.372, 17.426], [2.155, 8.543, 17.897], [5.487, 0.931, 17.948], [0.228, 3.329, 19.812], [7.603, 6.033, 16.458], [5.508, 8.537, 17.862], [9.04, 1.886, 21.682], [3.795, 9.617, 23.449], [5.797, 3.533, 17.8], [3.792, 4.365, 23.438], [3.753, 5.837, 19.717], [0.049, 5.781, 18.882], [3.719, 0.493, 19.64], [3.778, 7.301, 18.284], [9.042, 4.413, 21.48], [5.539, 1.886, 21.681], [7.289, 3.0, 21.963], [2.041, 7.139, 21.685], [3.886, 3.297, 19.751], [3.678, 1.956, 18.159], [2.041, 0.416, 23.075], [7.305, 8.47, 19.787], [0.291, 6.805, 23.496], [3.697, 2.236, 16.168], [9.756, 5.243, 12.582], [1.995, 0.772, 17.792], [8.982, 2.559, 15.85], [1.414, 9.954, 12.673], [8.928, 3.19, 14.164], [2.697, 4.562, 15.602], [1.648, 8.191, 11.912], [1.953, 0.42, 15.184], [7.335, 1.114, 13.108], [8.995, 3.365, 17.716], [2.254, 6.044, 17.705], [5.389, 2.358, 15.356], [5.267, 6.014, 17.669], [1.922, 1.998, 12.461], [5.019, 7.581, 13.675], [0.675, 7.248, 13.232], [6.235, 4.866, 16.439]]}, "run_times": ["melt and quench of 2 cells with the learned potential PET-MAD, 64 runs (162 atoms): 2,303 to 5,479 s each on 4 vCPUs (AMD EPYC, Intel Xeon).", "r²SCAN relaxation, 128 runs (162 atoms): 106 to 926 s each on 16 vCPUs (AMD EPYC, Intel Xeon).", "HSE06 single point, 4 runs (162 atoms): 407 to 569 s each on 16 vCPUs (AMD EPYC)."]}